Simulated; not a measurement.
{"formula": "KLaP4O12", "space_group": "P2_1", "property": "Pockels effect", "method": {"name": "r²SCAN perturbation theory for χ⁽²⁾, the Raman tensors, the Born charges and the vibrations at Γ, in a clamped cell at 0 K and at low optical frequency", "program": "The DFT code, with our own scripts for combining those by Veithen, Gonze and Ghosez's formula", "known_error": "In our tests on ten bulk crystals with gaps over 1.5 eV in r²SCAN, a main entry was typically 16% from the measured one and 0.6 to 1.3 times it, but three or four times off against films of AlN and GaN, and other entries were rougher."}, "notes": ["r is in Voigt's notation, with x along a, y along b and z normal to both. Symmetry gives the entries that aren't listed, and all change sign in the inverted crystal.", "Each largest value is over all polarisations of the light and directions of the field. The field's sense, which isn't given, is the one that makes r positive, and its parts' signs follow that.", "A field E changes the refractive index n by −n³rE/2.", "The electrons' and the ions' parts are given for the six largest entries only.", "The remaining notes are on the crystal's structure and ground state.", "The gap in r²SCAN is typically 20 to 30% too narrow, by our tests."], "structure": {"cell": {"a": 7.335, "b": 8.585, "c": 8.104, "beta": 92.06}, "sites": [["K", "2a", 0.2298, 0.0104, 0.2798], ["La", "2a", 0.2661, 0.693, 0.758], ["P", "2a", 0.0674, 0.0705, 0.899], ["P", "2a", 0.1236, 0.4397, 0.3954], ["P", "2a", 0.3969, 0.2686, 0.8922], ["P", "2a", 0.4979, 0.0457, 0.6195], ["O", "2a", 0.0413, 0.2869, 0.3491], ["O", "2a", 0.0468, 0.5727, 0.2724], ["O", "2a", 0.0582, 0.6045, 0.9649], ["O", "2a", 0.1091, 0.4982, 0.5672], ["O", "2a", 0.1855, 0.9311, 0.9248], ["O", "2a", 0.1873, 0.2224, 0.8641], ["O", "2a", 0.3326, 0.4323, 0.3467], ["O", "2a", 0.3299, 0.9481, 0.6113], ["O", "2a", 0.4186, 0.4266, 0.8206], ["O", "2a", 0.4556, 0.2387, 0.0676], ["O", "2a", 0.4708, 0.6475, 0.5258], ["O", "2a", 0.491, 0.6456, 0.2144]], "relaxed_in": "r²SCAN", "starting_structure": "a calculated one from the Materials Project"}, "values": {"largest_r_pm_per_V": 1.25, "largest_n3r_pm_per_V": 5.15, "largest_n3r_over_the_permittivity_along_the_field_pm_per_V": 0.76, "of_the_largest_r": {"light_polarised": "at θ = 33° from z and φ = 89° from x", "field": "at θ = 45° from z and φ = 95° from x", "electrons_part_pm_per_V": 0.22, "ions_part_pm_per_V": 1.03, "clamped_permittivity_along_the_field": 6.79, "vibrations_that_give_most": [{"frequency_cm-1": 164, "part_pm_per_V": 0.27, "kinetic_energy": "52% on O, 31% on La and 11% on P"}]}, "of_the_largest_n3r_over_the_permittivity": {"light_polarised": "at θ = 35° from z and φ = 90° from x", "field": "at θ = 37° from z and φ = 92° from x", "refractive_index": 1.602, "r_pm_per_V": 1.24, "electrons_part_pm_per_V": 0.22, "ions_part_pm_per_V": 1.02, "clamped_permittivity_along_the_field": 6.68, "vibrations_that_give_most": [{"frequency_cm-1": 164, "part_pm_per_V": 0.23, "kinetic_energy": "52% on O, 31% on La and 11% on P"}]}, "r_pm_per_V": {"r32": 1.14, "r43": 0.98, "r12": 0.25, "r22": 0.24, "r41": -0.08, "r63": 0.03, "r61": 0.02, "r52": -0.01}, "electrons_parts_pm_per_V": {"r32": 0.22, "r43": 0.23, "r12": 0.05, "r22": -0.18, "r41": -0.03, "r63": -0.03}, "ions_parts_pm_per_V": {"r32": 0.92, "r43": 0.75, "r12": 0.2, "r22": 0.42, "r41": -0.06, "r63": 0.06}, "refractive_indices_for_light_polarised": {"along b": 1.593, "at θ = 56° from z and φ = 0° from x": 1.599, "at θ = 34° from z and φ = 180° from x": 1.611}}, "ground_state": {"method": "r²SCAN", "program": "dft", "energy_above_hull_meV_per_atom": 0, "magnetic_order": "none"}, "notes_on_the_results": {"notes": ["The electrons' response keeps r²SCAN's own gap, which is about 5.9 eV on its k-mesh, though a mesh can miss the band edges. The cell is clamped, as above its acoustic resonances, so the part that a piezoelectric strain adds is left out.", "The product n³r is largest for about the same light and field as r."]}, "run_times": {"this_property": ["r²SCAN DFPT Raman tensors and χ⁽²⁾ with their ground state (36 atoms, 12 k-points, 3×3×3 k-mesh for the density and further k-points of its own for the field's response): 91 s on 16 vCPUs (Intel Xeon).", "r²SCAN DFPT Γ-point phonons, permittivity and Born charges with their ground state (36 atoms, 3×3×3 k-mesh, further k-points of its own for the field's response): 1.8 min on 16 vCPUs (AMD EPYC).", "Together these used 54 vCPU-minutes."]}}